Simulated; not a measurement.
{"formula": "SrCN2", "space_group": "Pnma", "property": "spin–orbit splittings at the band edges", "method": {"name": "r²SCAN with spin–orbit coupling", "program": "dft", "known_error": "In our tests on 11 semiconductors with no atom heavier than tellurium, r²SCAN's split-off energies were typically 5% under the measured ones (in Carrier and Wei, arXiv:cond-mat/0403409), while its gaps are usually too narrow, and its spin splittings have had only one test against measurement (Sakano et al., arXiv:1205.3005)."}, "notes": ["The bands, and so the gap, were made self-consistent with spin–orbit coupling, with no atom moved.", "The crystal has an inversion, which with time reversal keeps every level twofold, so no band's spins are split.", "Coordinates of k are in the reciprocal axes of the conventional cell.", "The remaining notes are on the crystal's structure and ground state.", "The gap in r²SCAN is typically 20 to 30% too narrow, by our tests."], "values": {"r²SCAN_gap_without_the_coupling_eV": 4.01, "r²SCAN_gap_with_the_coupling_eV": 4.01, "valence_top_at": "zone-boundary point k = (0, 0, 0.5)", "conduction_bottom_at": "Γ", "valence_spin_splitting_meV": 0, "valence_spin_splitting_coefficient_α_eV_Å": 0, "conduction_spin_splitting_meV": 0, "conduction_spin_splitting_coefficient_α_eV_Å": 0}, "structure": {"cell": {"a": 12.448, "b": 3.966, "c": 5.401}, "sites": [["Sr", "4c", 0.1308, 0.25, 0.1131], ["C", "4c", 0.377, 0.25, 0.1143], ["N", "4c", 0.3274, 0.25, 0.9168], ["N", "4c", 0.4234, 0.25, 0.3151]], "relaxed_in": "r²SCAN", "starting_structure": "a calculated one from the Materials Project"}, "ground_state": {"method": "r²SCAN", "program": "dft", "energy_above_hull_meV_per_atom": 0, "magnetic_order": "none"}, "notes_on_the_results": {"notes": ["Without the coupling, neither edge is a threefold level that lies clear of the other bands, so no split-off energy is given."]}, "run_times": {"this_property": ["r²SCAN+SOC single point with band energies (16 atoms, 40 k-points, with a search for the band edges over many further k-points): 10 s on 16 vCPUs (AMD EPYC)."]}}